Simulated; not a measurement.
{"formula": "CaNi4Ir2", "space_group": "I4/mmm", "property": "orbital make-up of the electronic states", "method": {"name": "r²SCAN, with Löwdin's projections of the states", "program": "our DFT code", "known_error": "In our tests on 61 crystals, our DFT code and VASP agreed within 0.05 eV on a centre and 1 point on a share nine times in ten, but another choice of orbitals often changes a share by 10 to 60% of itself, and typically moves a centre by 0.1 eV, or by 0.3 for an early metal's d and 0.7 for a metal's p."}, "notes": ["Our DFT code projects the states on free atoms' orbitals, made orthogonal by Löwdin's method, and our own script averages over energy, so counts and shares are approximate.", "A shell's centre is the mean energy of the middle 80% of its filled states, over all its element's atoms, and its marks are the means around their 10% and 90% points. Its count includes its share of the bonds, so a formally empty shell has one too.", "Energies are from the Fermi level, and states are counted down to −12 eV. A shell may have gaps between its marks, so its centre is a mean and needn't be a level. Weight in a distant band can pull a mark far out, and the centre too.", "Densities of states are of both spins, and are converged to about 5%, except beside narrow peaks and in dips. Those at the Fermi level are averaged over about 0.1 eV, so beside a steep edge they take in its tail.", "The rest of the states lies in shells that aren't named, such as most elements' outer s, or in no orbital, as between the atoms. Most metals' empty p shells aren't projected on, so their neighbours' counts and shares take in part of that weight.", "The empty d shell of Ca is projected on for the shares, and not for the counts.", "The d shell of Ca is wide enough to take in part of the neighbours' states, so its weight at the Fermi level can be too high.", "These states are calculated without spin–orbit coupling, which would split Ir 5d."], "caution": "The crystal's structure or ground state is in some doubt; see the notes after the results.", "structure": {"cell": {"a": 6.167, "c": 5.057}, "sites": [["Ca", "2a", 0, 0, 0], ["Ni", "8h", 0.3069, 0.3069, 0], ["Ir", "4d", 0, 0.5, 0.25]], "relaxed_in": "r²SCAN", "starting_structure": "a calculated one from the Alexandria database"}, "values": {"filled_shells": {"Ni 3d": {"electrons_per_atom": 8.9, "centre_eV": -1.76, "lower_mark_eV": -3.7, "upper_mark_eV": -0.5}, "Ir 5d": {"electrons_per_atom": 8.0, "centre_eV": -3.55, "lower_mark_eV": -5.7, "upper_mark_eV": -0.7}}, "states_at_the_fermi_level_per_eV_per_atom": 0.69, "mean_states_per_eV_per_atom_in_ranges_from_the_fermi_level": {"−1.5 to 0 eV": 1.89, "−0.3 to 0 eV": 1.1, "0 to 0.3 eV": 0.6, "0 to 1.5 eV": 0.64}, "shares_at_the_fermi_level_percent": {"Ni 3d": 60, "Ir 5d": 31, "Ca 3d": 2, "the rest": 8}, "states_at_the_fermi_level_per_eV_per_atom_of_its_element": {"Ca 3d": 0.11, "Ni 3d": 0.72, "Ir 5d": 0.74}}, "ground_state": {"method": "r²SCAN", "program": "our DFT code", "energy_above_hull_meV_per_atom": 102, "magnetic_order": "antiferromagnetic", "kind_of_order_is_decided_in_this_method": false}, "notes_on_the_results": {"notes": ["Within 1.5 eV of the Fermi level the density of states, per eV and atom and averaged over about 0.1 eV, is highest (2.85) at −0.60 eV. It stays above half of that from −1.58 to −0.28 eV, which reaches beyond those 1.5 eV. Within 1.5 eV of the Fermi level it is lowest (0.31) at the upper end of that range.", "The remaining notes are on the crystal's structure and ground state.", "The magnetic order is undecided, since the lowest states are too close to rank with confidence. Only some starts reach its moments, and DFT often gives such a metal moments that the real one lacks, so this one's may not be real.", "Spin–orbit coupling takes the ground state's largest spin moment from 0.33 to 0.23 μB."]}, "run_times": {"this_property": ["Our DFT code, r²SCAN single point with density of states, 2 runs (14 atoms, 252 k-points, 1,573-point k-mesh for the density of states, spin-polarised): 43 to 86 s each on 16 vCPUs (AMD EPYC).", "Of these, the runs added for the analysis of the shells (methods run: r²SCAN) used 23 vCPU-minutes.", "Of these, the runs added for the analysis of the Fermi level (methods run: r²SCAN) used 11 vCPU-minutes.", "A calculation may also rest on runs that weren't added for it."]}}